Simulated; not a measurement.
{"formula": "YAg5", "space_group": "F-43m", "property": "relaxed structure and formation energy", "method": {"name": "r²SCAN", "program": "dft", "known_error": "On alloys and other crystals with few anions or none in our tests, it missed measured formation enthalpies by 0.05 eV per atom and volumes by 1.5% on average. Its competing phases and elements may have used any of our builds. Put on one zero, their energies agreed within 0.13 meV per atom in nine of ten, but about one magnetic run in fifty ended in another state."}, "notes": ["A learned potential took the relaxation's first steps, and DFT finished it. No distortion of lower symmetry was looked for, except any that an order of spins or orbitals brings, so the crystal may be unstable against one.", "The hull is built from a list of measured and predicted phases of these elements, in the same method. Most of those were relaxed by a learned potential and then loosely by DFT, which in a few left the potential's cell as it was.", "In our tests the cohesive energies of 22 transition metals missed by 0.4 eV per atom on average, and a compound carries its elements' errors in proportion.", "The states at the Fermi level are averaged over about 0.1 eV.", "A label such as Ag1 counts that element's sites, in the structure's order.", "The formation energy is relative to hcp Y (ferromagnetic in r²SCAN, unlike the real metal; the moments lower that metal by about 40 meV per Y atom) and fcc Ag."], "caution": "Some of these results are doubtful; see the notes after them.", "values": {"formation_energy_eV_per_atom": -0.155, "energy_above_hull_meV_per_atom": 30, "cohesive_energy_eV_per_atom": 3.23, "band_gap_eV": 0.0, "states_at_fermi_level_per_eV_per_atom": 0.55, "unenhanced_sommerfeld_coefficient_mJ_per_K2_per_mol_of_atoms": 1.29, "density_g_per_cm3": 8.94, "volume_Å3_per_atom": 19.45, "magnetic_order": "none", "dimensions_of_bonding": 3, "is_polar": false, "nearest_neighbours_Å": {"Ag–Ag": 2.73, "Y–Ag": 3.22}, "neighbours": {"Y": "16 Ag (12 at 3.22 and 4 at 3.36 Å)", "Ag1": "12 Ag at 3.22 Å and 4 Y at 3.36 Å", "Ag2": "9 Ag (3 at 2.73, 3 at 2.75 and 3 at 3.22 Å) and 3 Y at 3.22 Å [icosahedron]"}, "lowest_mixture_of_other_formulas": [{"formula": "Y14Ag51", "space_group": "P-6", "share_of_atoms": 0.774, "formation_energy_eV_per_atom": -0.239, "structure_is_from": "the Materials Project"}, {"formula": "Ag", "share_of_atoms": 0.226}], "energy_above_that_mixture_meV_per_atom": 30}, "structure": {"cell": {"a": 7.758}, "sites": [["Y", "4a", 0, 0, 0], ["Ag", "4c", 0.25, 0.25, 0.25], ["Ag", "16e", 0.6245, 0.6245, 0.6245]], "relaxed_in": "r²SCAN", "before_relaxation": {"source": "a calculated one from the Alexandria database", "space_group": "F-43m", "cell": {"a": 7.841}, "sites": [["Y", "4a", 0, 0, 0], ["Ag", "4c", 0.25, 0.25, 0.25], ["Ag", "16e", 0.6246, 0.6246, 0.6246]]}}, "notes_on_the_results": {"notes": ["Learned potentials relaxed some other structures of this formula and put them higher, and DFT didn't calculate them, so one may still be lower. The nearest is in space group P6/mmm, and is estimated to lie about 50 meV per atom higher.", "The relaxed crystal is itself among the listed phases, one from Alexandria.", "No lower state came from starting with parallel or opposed spins. The first, coarse run had moments, which died in the relaxation."]}, "run_times": {"relaxation_and_ground_state": ["The learned potential PET-MAD, first guess at the structure, which DFT may not use (6 atoms): 11 s on 4 vCPUs (AMD EPYC).", "r²SCAN single point, 9 runs: from 6 s (6 atoms, 7×7×7 k-mesh, light settings) to 55 s (12 atoms, 216 k-points, spin-polarised, light settings) on 4 vCPUs (AMD EPYC), summing to 2.2 min.", "r²SCAN single point (12 atoms, 256 k-points, spin-polarised, light settings): 15 s on 16 vCPUs (AMD EPYC).", "r²SCAN relaxation, 2 runs (6 atoms, 7×7×7 k-mesh, spin-polarised, 4 steps): 26 to 27 s each on 4 vCPUs (AMD EPYC).", "r²SCAN single point with band energies (6 atoms, 7×7×7 k-mesh, bands at 72 k-points): 16 s on 4 vCPUs (AMD EPYC).", "Together these used 18 vCPU-minutes."]}}